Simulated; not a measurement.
{"formula": "Sc4Ti2Si3C3", "space_group": "C2/c", "property": "plasma frequency and Fermi velocity", "method": {"name": "r²SCAN", "program": "The DFT code and BoltzTraP2 26.3.1", "known_error": "In our tests on 28 metals, its plasma frequencies missed the measured ones by 13% in the median and were mostly too high, most of all in the magnets Fe and FeSn, at 1.7 and 2.6 times the measured."}, "notes": ["BoltzTraP2 interpolated the bands from 431 irreducible k-points. The sums over the Fermi surface are at 300 K, without spin–orbit coupling. The plasma frequency is Drude's, unscreened. All electrons are taken to have one mean free path λ, which isn't calculated. Correlations that make electrons heavier are left out."], "values": {"plasma_frequency_eV": 2.36, "rms_fermi_velocity_1e5_m_per_s": 2.44, "resistivity_times_mean_free_path_1e-16_ohm_m2": 24.1, "lowest_plasma_frequency_eV": 1.02, "highest_plasma_frequency_eV": 2.82, "resistivity_times_mean_free_path_along_best_axis_1e-16_ohm_m2": 17.3, "resistivity_times_mean_free_path_along_worst_axis_1e-16_ohm_m2": 100}, "structure": {"cell": {"a": 9.729, "b": 5.613, "c": 13.675, "beta": 104.05}, "sites": [["Sc", "8f", 0.1166, 0.0782, 0.0982], ["Sc", "8f", 0.2139, 0.0864, 0.4018], ["Ti", "8f", 0.0599, 0.4135, 0.9216], ["Si", "4e", 0, 0.8417, 0.25], ["Si", "8f", 0.1278, 0.4568, 0.2493], ["C", "4c", 0.25, 0.25, 0], ["C", "8f", 0.0789, 0.2633, 0.5001]], "relaxed_in": "r²SCAN", "starting_structure": "a calculated one from the Open Quantum Materials Database"}, "ground_state": {"method": "r²SCAN", "program": "dft", "energy_above_hull_meV_per_atom": 83, "magnetic_order": "none"}, "notes_on_the_results": {"notes": ["The plasma frequency is 2.82 eV along b, 2.79 along a and 1.02 normal to the ab plane, with a root mean square of 2.36. On their own k-mesh, these sums have 0.54 states per eV and atom at the Fermi level.", "The resistivity times λ is 17.3 × 10⁻¹⁶ Ω m² along a, 17.7 along b and 100 normal to the ab plane, with a harmonic mean of 24.1."]}, "run_times": {"this_property": ["r²SCAN single point with band energies, 5 runs (24 atoms, 144 k-points): from 24 s (bands at 70 k-points) to 71 s (bands at 431 k-points) on 16 vCPUs, summing to 4.0 min.", "BoltzTraP2, band interpolation and Boltzmann transport, 3 runs (24 atoms, 6 bands): from 2 s (70 irreducible k-points) to 2 s (431 irreducible k-points) on 4 vCPUs (Intel Xeon), summing to 6 s.", "Together these used 64 vCPU-minutes."]}}